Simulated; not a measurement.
{"material": "amorphous Si₀.₉B₀.₁O₁.₉₅ on InAs", "family": "amorphous insulators on silicon, germanium and other cubic channels", "design": {"channel": "InAs", "host": "Si", "guest": "B", "share": 0.1, "nitrogen": 0}, "what": "one cell of amorphous Si₀.₉B₀.₁O₁.₉₅", "formula": "B4O78Si36", "method": "Quenched from the melt with the learned potential PET-MAD, which also gave the vibrations, and relaxed with its cell in r²SCAN (our DFT code). The gap with vibrations is from one snapshot, so its difference from the gap at rest is noisy. A gap is at Γ. It passes over one filled level for every 20 anions, and up to as many empty ones that are spread over fewer than ten atoms. The optical permittivity is from r²SCAN in VASP.", "check_against_measurements": {"summary": "This method failed its check, against internal photoemission from one group on 12 channels and photoemission from seven groups on silicon. Between channels, a change in the insulator's conduction edge over the channel's valence edge was 0.68 eV off (root mean square), where 0.5 was allowed and predicting no change gives 0.70. A change of insulator was 0.69 eV off for electrons, against 0.64, and 0.87 for holes, against 0.92. Without silica, both were about twice as far off as predicting no change. Against internal photoemission, the conduction edges of insulators other than silica lay 0.5 eV too low on silicon, on average, and 0.5 eV too high on germanium. Barriers for holes were 0.7 eV too high on average, and Al₂O₃'s and HfO₂'s on silicon 0.9 to 2.3 eV too high. Nine of the alloy channels weren't compared, SiGe among them. The channel's gap, which the barrier for electrons subtracts, is unchecked, as are the density, the permittivity and the bonds.", "properties": {}}, "caveats": ["By our own rule, a cell is partly crystallised if its cations' strongest Bragg peak is over half a perfect crystal's. Glassy ones have 0.15 to 0.4 of it, and some lie between.", "The hybrid's gaps of these glasses can miss those of real films by about 2 eV either way. Silica's is 9.9 eV against a measured 8.9 (Afanas'ev and Stesmans, 2000)."], "quench_ps": 13.8, "partly_crystallised": false, "density_g_cm3": 2.28, "optical_permittivity_zz": 2.165, "gap_ev": {"r2scan": 6.621, "hse06": 8.609, "dielectric_dependent_pbe0": 10.716, "dielectric_dependent_pbe0_with_vibrations": 9.446}, "cations": {"B": {"anions_around": 3.0, "median_bond_angstrom": 1.37}, "Si": {"anions_around": 4.0, "median_bond_angstrom": 1.622}}, "largest_force_left_ev_angstrom": 0.035, "structure_from_learned_potential": {"lattice_angstrom": [[11.878, 0.0, 0.0], [0.0, 11.878, 0.0], [0.0, 0.0, 11.878]], "sites_fractional": [["O", 0.5935, 0.2935, 0.5276], ["Si", 0.9821, 0.1235, 0.4917], ["Si", 0.7361, 0.833, 0.3504], ["B", 0.6758, 0.1634, 0.031], ["O", 0.2383, 0.8372, 0.7783], ["O", 0.6845, 0.9586, 0.3685], ["O", 0.815, 0.562, 0.016], ["O", 0.4627, 0.2044, 0.7854], ["O", 0.9419, 0.4377, 0.6092], ["Si", 0.7491, 0.7358, 0.5831], ["O", 0.0833, 0.5948, 0.6166], ["Si", 0.0127, 0.5325, 0.3024], ["O", 0.8525, 0.4877, 0.8062], ["O", 0.4705, 0.9458, 0.4252], ["Si", 0.1966, 0.2442, 0.1855], ["Si", 0.5825, 0.8665, 0.7383], ["O", 0.3654, 0.0081, 0.7749], ["Si", 0.064, 0.4734, 0.5579], ["O", 0.9783, 0.7332, 0.089], ["Si", 0.1337, 0.1649, 0.9613], ["O", 0.0591, 0.7788, 0.4671], ["O", 0.0599, 0.5056, 0.4266], ["O", 0.3452, 0.3435, 0.6971], ["O", 0.5686, 0.8427, 0.0714], ["O", 0.0713, 0.1377, 0.5987], ["O", 0.5848, 0.5594, 0.3538], ["Si", 0.3801, 0.0163, 0.5011], ["O", 0.2503, 0.6452, 0.372], ["Si", 0.312, 0.6387, 0.4923], ["O", 0.1809, 0.2591, 0.0497], ["O", 0.6856, 0.6003, 0.1894], ["O", 0.5905, 0.808, 0.8597], ["Si", 0.4105, 0.3702, 0.2255], ["O", 0.0073, 0.5776, 0.9293], ["O", 0.4582, 0.8276, 0.6898], ["O", 0.6528, 0.0504, 0.0276], ["O", 0.7275, 0.4502, 0.629], ["O", 0.9298, 0.4245, 0.2821], ["Si", 0.4689, 0.0832, 0.7266], ["Si", 0.0568, 0.1203, 0.7359], ["O", 0.0466, 0.8035, 0.8959], ["O", 0.5428, 0.0088, 0.2142], ["O", 0.0714, 0.9909, 0.7739], ["Si", 0.4977, 0.2672, 0.4345], ["Si", 0.2452, 0.0369, 0.3018], ["O", 0.5022, 0.3436, 0.3213], ["B", 0.4477, 0.3096, 0.7401], ["Si", 0.5483, 0.5975, 0.4803], ["Si", 0.1029, 0.8595, 0.7865], ["O", 0.5892, 0.2347, 0.0606], ["O", 0.1853, 0.6661, 0.9932], ["O", 0.662, 0.4206, 0.0468], ["O", 0.3002, 0.9365, 0.5784], ["Si", 0.5427, 0.751, 0.9727], ["O", 0.9812, 0.2223, 0.3955], ["O", 0.9191, 0.2373, 0.1752], ["Si", 0.9371, 0.7593, 0.2162], ["Si", 0.0656, 0.8891, 0.3876], ["O", 0.5406, 0.1448, 0.3876], ["O", 0.4767, 0.3923, 0.1088], ["O", 0.2112, 0.057, 0.9926], ["O", 0.3101, 0.0913, 0.4096], ["Si", 0.8997, 0.4947, 0.9339], ["Si", 0.1079, 0.7239, 0.582], ["O", 0.798, 0.7978, 0.4699], ["Si", 0.2531, 0.5861, 0.2503], ["Si", 0.306, 0.9853, 0.0598], ["O", 0.8175, 0.8215, 0.2406], ["O", 0.3707, 0.3011, 0.486], ["O", 0.4396, 0.6778, 0.4777], ["O", 0.926, 0.3694, 0.9847], ["O", 0.3272, 0.2625, 0.2139], ["O", 0.6449, 0.6631, 0.5438], ["O", 0.4098, 0.7181, 0.9675], ["O", 0.6949, 0.8288, 0.6689], ["Si", 0.3378, 0.8936, 0.7044], ["Si", 0.841, 0.5091, 0.6724], ["O", 0.1371, 0.189, 0.8246], ["O", 0.245, 0.7239, 0.5745], ["O", 0.3194, 0.0038, 0.1944], ["O", 0.3309, 0.4754, 0.2555], ["O", 0.5812, 0.0045, 0.7441], ["Si", 0.6886, 0.5539, 0.0626], ["O", 0.4458, 0.0976, 0.5909], ["Si", 0.2989, 0.3807, 0.5733], ["B", 0.577, 0.3487, 0.0716], ["O", 0.3094, 0.5126, 0.5413], ["Si", 0.822, 0.1767, 0.674], ["O", 0.5392, 0.3784, 0.7358], ["Si", 0.5611, 0.0159, 0.348], ["O", 1.0, 0.1559, 0.9898], ["O", 0.1575, 0.1249, 0.2438], ["O", 0.8365, 0.6446, 0.6403], ["O", 0.9997, 0.9995, 0.4379], ["Si", 0.9823, 0.2978, 0.2795], ["O", 0.7816, 0.2001, 0.007], ["O", 0.7107, 0.2282, 0.709], ["Si", 0.2958, 0.7277, 0.0414], ["O", 0.313, 0.6727, 0.1646], ["O", 0.9258, 0.1593, 0.7585], ["O", 0.0508, 0.7998, 0.6772], ["O", 0.1125, 0.3285, 0.2493], ["Si", 0.0527, 0.6954, 0.9799], ["O", 0.4333, 0.0074, 0.0159], ["O", 0.1589, 0.3749, 0.5778], ["B", 0.6353, 0.6358, 0.2853], ["O", 0.6071, 0.6334, 0.9898], ["O", 0.6352, 0.7457, 0.3213], ["Si", 0.6049, 0.3959, 0.6174], ["O", 0.1924, 0.9266, 0.3597], ["O", 0.5252, 0.4879, 0.5536], ["O", 0.9346, 0.6428, 0.2885], ["Si", 0.5502, 0.9784, 0.0827], ["O", 0.1222, 0.5562, 0.2213], ["O", 0.857, 0.1327, 0.5508], ["Si", 0.9057, 0.2437, 0.0379], ["O", 0.2638, 0.8584, 0.0465], ["O", 0.0234, 0.8513, 0.2652]]}, "structure_after_r2scan": {"lattice_angstrom": [[12.075, 0.393, 0.146], [0.393, 11.858, 0.322], [0.146, 0.322, 11.733]], "sites_fractional": [["O", 0.593, 0.2874, 0.5285], ["Si", 0.9808, 0.13, 0.4871], ["Si", 0.7353, 0.8333, 0.3377], ["B", 0.6781, 0.163, 0.0384], ["O", 0.2351, 0.8285, 0.7771], ["O", 0.6843, 0.9616, 0.3501], ["O", 0.8124, 0.5684, 0.0094], ["O", 0.4598, 0.1891, 0.7864], ["O", 0.9441, 0.4323, 0.6079], ["Si", 0.7403, 0.7325, 0.5749], ["O", 0.0744, 0.5929, 0.6139], ["Si", 0.0188, 0.5393, 0.3049], ["O", 0.863, 0.4951, 0.8046], ["O", 0.4815, 0.9405, 0.4299], ["Si", 0.2021, 0.2542, 0.1688], ["Si", 0.5803, 0.8528, 0.7421], ["O", 0.3544, 0.999, 0.7774], ["Si", 0.0654, 0.4703, 0.5614], ["O", 0.9885, 0.7304, 0.0935], ["Si", 0.1284, 0.1724, 0.9568], ["O", 0.0538, 0.783, 0.4649], ["O", 0.069, 0.496, 0.426], ["O", 0.3464, 0.3418, 0.706], ["O", 0.5603, 0.8485, 0.0687], ["O", 0.0643, 0.1364, 0.5955], ["O", 0.5933, 0.5611, 0.3615], ["Si", 0.3831, 0.0092, 0.4998], ["O", 0.2472, 0.6501, 0.3719], ["Si", 0.3097, 0.6349, 0.4918], ["O", 0.1782, 0.2684, 0.0319], ["O", 0.7171, 0.5925, 0.2083], ["O", 0.6007, 0.7861, 0.8633], ["Si", 0.4101, 0.3756, 0.2193], ["O", 0.0126, 0.5716, 0.9393], ["O", 0.4581, 0.8171, 0.7015], ["O", 0.6473, 0.0542, 0.0277], ["O", 0.7294, 0.4477, 0.6373], ["O", 0.9361, 0.4408, 0.2784], ["Si", 0.4572, 0.0711, 0.729], ["Si", 0.049, 0.1205, 0.7348], ["O", 0.0421, 0.7976, 0.8934], ["O", 0.5268, 0.0164, 0.2114], ["O", 0.0688, 0.9901, 0.7767], ["Si", 0.4987, 0.2659, 0.4385], ["Si", 0.2471, 0.0318, 0.2954], ["O", 0.496, 0.3429, 0.3198], ["B", 0.4477, 0.3004, 0.7462], ["Si", 0.5491, 0.5928, 0.4893], ["Si", 0.1011, 0.8559, 0.7841], ["O", 0.5954, 0.2421, 0.067], ["O", 0.1921, 0.6638, 0.9873], ["O", 0.679, 0.4177, 0.0768], ["O", 0.3047, 0.9285, 0.5778], ["Si", 0.5424, 0.7478, 0.9828], ["O", 0.9911, 0.2336, 0.393], ["O", 0.9157, 0.2488, 0.1827], ["Si", 0.9434, 0.7679, 0.217], ["Si", 0.0585, 0.8964, 0.3837], ["O", 0.5396, 0.1428, 0.3898], ["O", 0.4857, 0.4067, 0.1078], ["O", 0.2096, 0.0642, 0.9894], ["O", 0.315, 0.0808, 0.398], ["Si", 0.9034, 0.4988, 0.9339], ["Si", 0.1031, 0.722, 0.5809], ["O", 0.7919, 0.7945, 0.4601], ["Si", 0.2511, 0.5944, 0.2503], ["Si", 0.3039, 0.9828, 0.0509], ["O", 0.8196, 0.8276, 0.2282], ["O", 0.3719, 0.2944, 0.4929], ["O", 0.4345, 0.6704, 0.479], ["O", 0.9198, 0.3686, 0.9845], ["O", 0.3291, 0.2761, 0.1929], ["O", 0.6352, 0.6685, 0.5441], ["O", 0.4144, 0.7179, 0.9653], ["O", 0.6898, 0.8245, 0.6634], ["Si", 0.3362, 0.8857, 0.7086], ["Si", 0.84, 0.5051, 0.6697], ["O", 0.1217, 0.1922, 0.8167], ["O", 0.2377, 0.7161, 0.5758], ["O", 0.3123, 0.977, 0.1891], ["O", 0.3297, 0.4807, 0.2547], ["O", 0.5701, 0.9902, 0.7509], ["Si", 0.7005, 0.5514, 0.0824], ["O", 0.4375, 0.088, 0.5911], ["Si", 0.3001, 0.376, 0.5799], ["B", 0.5881, 0.3558, 0.0832], ["O", 0.3104, 0.506, 0.5387], ["Si", 0.8206, 0.1905, 0.6673], ["O", 0.537, 0.3634, 0.7456], ["Si", 0.5585, 0.0174, 0.3438], ["O", 0.001, 0.1584, 0.9992], ["O", 0.1722, 0.1332, 0.2312], ["O", 0.832, 0.6391, 0.6283], ["O", 0.989, 0.0068, 0.4349], ["Si", 0.9861, 0.3105, 0.2731], ["O", 0.786, 0.1897, 0.0209], ["O", 0.7091, 0.2499, 0.6983], ["Si", 0.2952, 0.7294, 0.0312], ["O", 0.3068, 0.6839, 0.1624], ["O", 0.916, 0.1616, 0.7569], ["O", 0.0507, 0.8026, 0.6758], ["O", 0.1118, 0.3359, 0.2316], ["Si", 0.0578, 0.6882, 0.9815], ["O", 0.4276, 0.0176, 0.0104], ["O", 0.1634, 0.3719, 0.5896], ["B", 0.6498, 0.6341, 0.2931], ["O", 0.6002, 0.6296, 0.0287], ["O", 0.641, 0.7473, 0.3138], ["Si", 0.6173, 0.3753, 0.6303], ["O", 0.1822, 0.9344, 0.363], ["O", 0.5365, 0.4812, 0.5669], ["O", 0.9433, 0.6561, 0.3033], ["Si", 0.5425, 0.9854, 0.0794], ["O", 0.1252, 0.5661, 0.2207], ["O", 0.8547, 0.1498, 0.5441], ["Si", 0.9013, 0.2442, 0.0453], ["O", 0.2632, 0.8624, 0.0211], ["O", 0.0194, 0.8636, 0.2605]]}, "run_times": ["r²SCAN and HSE06 on the channel's crystal in our DFT code (8 atoms): 52 s on 16 vCPUs (AMD EPYC).", "melt, quench and vibrations of the glass with PET-MAD, 6 runs (118 atoms): 2,269 to 2,342 s each on 4 vCPUs (AMD EPYC).", "r²SCAN relaxation of the glass in our DFT code, 6 runs (118 atoms): 123 to 298 s each on 16 vCPUs (AMD EPYC).", "levels of the glass in our DFT code, once with HSE06 and twice with dielectric-dependent PBE0, 6 runs (118 atoms): 240 to 403 s each on 16 vCPUs (AMD EPYC, Intel Xeon).", "melt and quench of the insulator on the channel with PET-MAD, 10 runs (274 atoms): 779 to 1,994 s each on 16 vCPUs (AMD EPYC, Intel Xeon).", "r²SCAN relaxation of the stack in our DFT code, 10 runs (274 atoms): 338 to 673 s each on 16 vCPUs (AMD EPYC, Intel Xeon)."]}